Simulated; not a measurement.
{"formula": "Sr8MgMn6O20", "space_group": "P1", "property": "relaxed structure and formation energy", "method": {"name": "r²SCAN+U (U = 1.7 eV on Mn)", "program": "dft", "known_error": "On oxides and halides with a U in our tests, it missed measured formation enthalpies by 0.03 eV per atom and volumes by 1% on average. Its competing phases and elements may have used any of our builds. Put on one zero, their energies agreed within 0.13 meV per atom in nine of ten, but about one magnetic run in fifty ended in another state."}, "notes": ["A learned potential took the relaxation's first steps, and DFT finished it. No distortion of lower symmetry was looked for, except any that an order of spins or orbitals brings, so the crystal may be unstable against one.", "The hull is built from a list of measured and predicted phases of these elements, in the same method. Most of those were relaxed by a learned potential and then loosely by DFT, which in a few left the potential's cell as it was.", "The energies of the metals with a U, and of O₂, F₂ and Cl₂, each have a shift that is fitted to measured formation enthalpies.", "A label such as Sr1 counts that element's sites, in the structure's order.", "The formation energy is relative to fcc Sr (ferromagnetic in r²SCAN, unlike the real metal; the moments lower that metal by about 8 meV per Sr atom), hcp Mg, Mn's fitted energy and O₂'s fitted energy.", "Its gap is called direct or indirect in the zone of the magnetic cell, which is twice as large as the crystal's primitive cell and folds its bands.", "In our tests on oxides, the gap in r²SCAN with a U missed measured ones by 0.5 eV on average, and was about as often too wide as too narrow.", "r²SCAN+U can choose the wrong magnetic order, or give one to a crystal that really has none."], "caution": "Some of these results are doubtful; see the notes after them.", "values": {"formation_energy_eV_per_atom": -2.601, "energy_above_hull_meV_per_atom": 72, "band_gap_eV": 1.7, "gap_is_direct": true, "least_direct_gap_eV": 1.7, "density_g_per_cm3": 5.06, "volume_Å3_per_atom": 12.89, "magnetic_order": "antiferromagnetic", "kind_of_order_is_decided_in_this_method": true, "net_moment_μB_per_formula_unit": 0.0, "dimensions_of_bonding": 3, "is_polar": true, "nearest_neighbours_Å": {"Mn–O": 1.8, "Mg–O": 1.93, "Sr–O": 2.39}, "neighbours": {"Sr1": "9 O at 2.44 to 3.34 Å and 5 Mn at 3.33 to 3.44 Å [1 more O at 3.51 Å]", "Sr2 and Sr7": "9 O at 2.47 to 2.88 Å [more O from 3.25 Å]", "Sr3, Sr5 and Sr8": "10 O at 2.45 to 3.14 Å [more O from 3.40 Å]", "Sr4": "7 O at 2.39 to 2.78 Å [2 more O at 3.39 to 3.47 Å]", "Sr6": "10 O at 2.39 to 2.89 Å", "Mg": "5 O at 1.93 to 2.26 Å", "Mn1, Mn2, Mn5 and Mn6": "6 O at 1.80 to 2.02 Å [MnO₆ octahedron, uneven bonds, angles 80 to 99°]", "Mn3": "6 O (5 at 1.90 to 2.23 and 1 at 2.52 Å)", "Mn4": "6 O (5 at 1.86 to 2.08 and 1 at 2.50 Å) [MnO₆ octahedron, uneven bonds, angles 72 to 109°]", "O1, O3, O7, O11, O14, O17 and O20": "2 Mn at 1.89 to 2.02 Å (79 to 86° apart) and 4 Sr at 2.48 to 3.01 Å", "O2, O12 and O19": "2 Mn at 1.85 to 1.95 Å (165 to 171° apart) and 4 Sr at 2.50 to 2.99 Å", "O4": "2 Mn at 1.96 and 2.04 Å, 1 Mg at 2.13 Å and 4 Sr (2 at 2.74 to 2.83 and 2 at 3.34 to 3.39 Å)", "O5": "1 Mn at 1.91 Å, 1 Mg at 1.95 Å and 4 Sr at 2.48 to 2.96 Å", "O6": "1 Mn at 1.85 Å and 4 Sr (2 at 2.39 to 2.45 and 2 at 2.77 to 2.79 Å)", "O8": "2 Mn at 1.83 and 2.08 Å (168° apart) and 4 Sr at 2.56 to 2.74 Å", "O9": "1 Mg at 1.93 Å, 2 Mn at 1.93 and 2.52 Å and 2 Sr at 2.61 and 2.66 Å", "O10": "2 Mn at 1.91 and 2.07 Å (91° apart) and 4 Sr (3 at 2.48 to 2.77 and 1 at 3.14 Å)", "O13": "2 Mn at 1.86 and 2.23 Å, 1 Mg at 2.26 Å and 2 Sr at 2.47 and 2.57 Å", "O15 and O16": "1 Mn at 1.80 to 1.86 Å and 4 Sr at 2.39 to 2.86 Å", "O18": "2 Mn at 1.90 and 2.50 Å, 1 Mg at 2.01 Å and 3 Sr (1 at 2.69, 1 at 2.82 and 1 at 2.85 Å)"}, "shortest_distances_of_other_pairs_Å": {"Mn–Mn": 2.49, "Mg–Mn": 2.58, "Sr–Mg": 2.85, "Sr–Mn": 3.0, "Sr–Sr": 3.48}, "lowest_mixture_of_other_formulas": [{"formula": "Sr7Mn4O15", "space_group": "P2_1/c", "share_of_atoms": 0.495, "formation_energy_eV_per_atom": -2.709, "structure_is_from": "the Materials Project"}, {"formula": "Sr2Mn2O5", "space_group": "Pbam", "share_of_atoms": 0.257, "formation_energy_eV_per_atom": -2.611, "structure_is_from": "the Materials Project"}, {"formula": "SrMnO3", "space_group": "C222_1", "share_of_atoms": 0.191, "formation_energy_eV_per_atom": -2.551, "structure_is_from": "the Materials Project"}, {"formula": "MgO", "space_group": "Fm-3m", "share_of_atoms": 0.057, "formation_energy_eV_per_atom": -3.047, "structure_is_from": "the Materials Project"}], "energy_above_that_mixture_meV_per_atom": 72}, "structure": {"cell": {"a": 5.49, "b": 6.703, "c": 13.4, "alpha": 88.83, "beta": 89.27, "gamma": 66.21}, "sites": [["Sr", "1a", 0, 0, 0], ["Sr", "1a", 0.0038, 0.9513, 0.2994], ["Sr", "1a", 0.2326, 0.5037, 0.5331], ["Sr", "1a", 0.2986, 0.4147, 0.9623], ["Sr", "1a", 0.4734, 0.0223, 0.7739], ["Sr", "1a", 0.5196, 0.9182, 0.5095], ["Sr", "1a", 0.7375, 0.5189, 0.2899], ["Sr", "1a", 0.761, 0.4501, 0.7537], ["Mg", "1a", 0.2277, 0.5306, 0.1675], ["Mn", "1a", 0.1257, 0.7232, 0.7865], ["Mn", "1a", 0.3728, 0.2368, 0.3071], ["Mn", "1a", 0.5148, 0.9794, 0.1495], ["Mn", "1a", 0.6482, 0.6878, 0.9867], ["Mn", "1a", 0.8598, 0.2391, 0.4949], ["Mn", "1a", 0.9906, 0.9775, 0.6393], ["O", "1a", 0.0248, 0.9093, 0.5014], ["O", "1a", 0.1079, 0.2219, 0.3956], ["O", "1a", 0.1088, 0.2003, 0.6006], ["O", "1a", 0.1714, 0.2357, 0.1876], ["O", "1a", 0.2184, 0.5476, 0.3125], ["O", "1a", 0.2724, 0.4209, 0.7846], ["O", "1a", 0.3293, 0.7612, 0.672], ["O", "1a", 0.3731, 0.7345, 0.8736], ["O", "1a", 0.3935, 0.6808, 0.0857], ["O", "1a", 0.4861, 0.0212, 0.008], ["O", "1a", 0.5135, 0.922, 0.2938], ["O", "1a", 0.6102, 0.2112, 0.4086], ["O", "1a", 0.6106, 0.2479, 0.209], ["O", "1a", 0.6549, 0.1989, 0.6063], ["O", "1a", 0.7117, 0.5329, 0.4881], ["O", "1a", 0.8058, 0.3904, 0.9605], ["O", "1a", 0.8652, 0.762, 0.6755], ["O", "1a", 0.8661, 0.7607, 0.1358], ["O", "1a", 0.8849, 0.7428, 0.8911], ["O", "1a", 0.9626, 0.0453, 0.776]], "relaxed_in": "r²SCAN+U (U = 1.7 eV on Mn)", "before_relaxation": {"source": "a calculated one from the Materials Project", "space_group": "P1", "cell": {"a": 5.559, "b": 6.769, "c": 13.748, "alpha": 88.73, "beta": 89.18, "gamma": 66.19}, "sites": [["Sr", "1a", 0, 0, 0], ["Sr", "1a", 0.0017, 0.9535, 0.3001], ["Sr", "1a", 0.2351, 0.507, 0.5356], ["Sr", "1a", 0.2954, 0.4152, 0.9608], ["Sr", "1a", 0.4732, 0.0221, 0.772], ["Sr", "1a", 0.5189, 0.9213, 0.5094], ["Sr", "1a", 0.7417, 0.5227, 0.2906], ["Sr", "1a", 0.7607, 0.4498, 0.7558], ["Mg", "1a", 0.2305, 0.5327, 0.1664], ["Mn", "1a", 0.1252, 0.7238, 0.787], ["Mn", "1a", 0.3739, 0.2412, 0.3069], ["Mn", "1a", 0.5164, 0.9826, 0.1492], ["Mn", "1a", 0.6456, 0.6894, 0.9844], ["Mn", "1a", 0.8589, 0.2435, 0.4934], ["Mn", "1a", 0.9903, 0.9792, 0.6386], ["O", "1a", 0.0255, 0.9091, 0.5023], ["O", "1a", 0.1036, 0.22, 0.3922], ["O", "1a", 0.1098, 0.2028, 0.5981], ["O", "1a", 0.1758, 0.2388, 0.1869], ["O", "1a", 0.2188, 0.5526, 0.3101], ["O", "1a", 0.2711, 0.4184, 0.7862], ["O", "1a", 0.3291, 0.76, 0.6721], ["O", "1a", 0.3773, 0.7369, 0.8716], ["O", "1a", 0.3881, 0.6778, 0.0797], ["O", "1a", 0.4834, 0.0237, 0.0092], ["O", "1a", 0.5156, 0.9233, 0.2914], ["O", "1a", 0.6061, 0.2073, 0.4109], ["O", "1a", 0.6175, 0.2513, 0.2108], ["O", "1a", 0.6543, 0.2023, 0.6055], ["O", "1a", 0.7092, 0.5392, 0.4846], ["O", "1a", 0.8092, 0.3891, 0.958], ["O", "1a", 0.8635, 0.7625, 0.6764], ["O", "1a", 0.8663, 0.7604, 0.1346], ["O", "1a", 0.8848, 0.7502, 0.8921], ["O", "1a", 0.9634, 0.0477, 0.7738]]}}, "notes_on_the_results": {"notes": ["Through its 7 to 10 O, each Sr shares faces with 3 to 6 Sr, 0 to 1 Mg and 2 to 5 Mn, edges with 2 to 4 Sr, 0 to 1 Mg and 0 to 1 Mn, and corners with 4 to 6 Sr, 0 to 2 Mg and 3 to 4 Mn. Through its 5 O, Mg shares faces with 1 Sr and 1 Mn, edges with 3 Sr and 1 Mn, and corners with 5 Sr and 4 Mn. Through its 6 O, each Mn shares faces with 2 to 6 Sr, 0 to 1 Mg and 1 to 2 Mn, edges with 0 to 3 Sr and 0 to 1 Mg, and corners with 3 to 6 Sr, 0 to 2 Mg and 0 to 2 Mn (Mn–O–Mn 165 to 171°).", "No other structure of this formula was found to lie lower.", "Occupations of the d shells' natural orbitals, out of 1 for each spin, with U = 1.7 eV on Mn: Mn1, majority 0.99 × 3, 0.55, 0.48 and minority 0.32, 0.30, 0.15, 0.14 × 2; Mn2, majority 0.99 × 3, 0.49, 0.48 and minority 0.33 × 2, 0.15 × 2, 0.14; Mn3, majority 1.00 × 2, 0.99, 0.98, 0.47 and minority 0.26, 0.14, 0.10, 0.08, 0.07; Mn4, majority 1.00 × 2, 0.99, 0.94, 0.47 and minority 0.26, 0.14, 0.11, 0.09, 0.08. Other sites are left out.", "The electrons with a U may settle in several states, and this is the lowest that a search found in this cell."]}, "run_times": {"relaxation_and_ground_state": ["The learned potential PET-OMat, first guess at the structure, which DFT may not use (35 atoms): 9 s on 4 vCPUs (Intel Xeon).", "r²SCAN+U single point, 59 runs (spin-polarised): from 12 s (35 atoms, 18 k-points, light settings) to 4.5 min (70 atoms, 60 k-points) on 16 vCPUs (AMD EPYC), summing to 32 min.", "r²SCAN+U search for the lowest filling of the orbitals, 2 runs (spin-polarised, light settings): 42 s (70 atoms, 4 k-points) and 84 s (35 atoms, 9 k-points) on 16 vCPUs (AMD EPYC).", "r²SCAN+U relaxation, 5 runs (spin-polarised): from 67 s (35 atoms, 24 k-points, 8 steps) to 2.8 min (70 atoms, 16 k-points, 8 steps) on 16 vCPUs (AMD EPYC), summing to 9.6 min.", "r²SCAN+U single point with band energies, 2 runs (70 atoms, 60 k-points, spin-polarised): 5.2 min (bands at 31 k-points) and 9.2 min (bands at 86 k-points) on 16 vCPUs (AMD EPYC).", "Together these used 15 vCPU-hours."]}}